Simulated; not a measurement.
{"formula": "Cr3NiP4", "space_group": "Pm", "property": "relaxed structure and formation energy", "method": {"name": "r²SCAN", "program": "dft", "known_error": "On magnetic metals in our tests, it missed measured formation enthalpies by 0.08 eV per atom and volumes by 2% on average. Its competing phases and elements may have used any of our builds. Put on one zero, their energies agreed within 0.13 meV per atom in nine of ten, but about one magnetic run in fifty ended in another state."}, "notes": ["A learned potential took the relaxation's first steps, and DFT finished it. No distortion of lower symmetry was looked for, except any that an order of spins or orbitals brings, so the crystal may be unstable against one.", "The hull is built from a list of measured and predicted phases of these elements, in the same method. Most of those were relaxed by a learned potential and then loosely by DFT, which in a few left the potential's cell as it was.", "In our tests the cohesive energies of 22 transition metals missed by 0.4 eV per atom on average, and a compound carries its elements' errors in proportion.", "The states at the Fermi level are averaged over about 0.1 eV.", "A label such as Cr1 counts that element's sites, in the structure's order.", "Our list of phases has no other structure of this formula, so none was compared.", "The relaxed crystal is itself among the listed phases, one from the Materials Project.", "r²SCAN puts the magnetic metals Cr, Fe and Co too low in energy beside many of their compounds, so one that has been made can seem unstable, most of all where that element is among its competing phases. In our tests, the formation energies of CoSb, Co₂P, Zr₂Co, HfCo₂, FeGe, FeSi and Cr₃Si lay about 0.1 to 0.2 eV per atom above measured ones, but those of Pt's alloys with Cr or Fe (CrPt₃, FePt, FePt₃ and Fe₃Pt) lay about as far below.", "r²SCAN can give a metal moments that are too large, or that the real one lacks, and can choose the wrong order."], "caution": "Some of these results are doubtful; see the notes after them.", "values": {"formation_energy_eV_per_atom": -0.5, "energy_above_hull_meV_per_atom": 54, "cohesive_energy_eV_per_atom": 4.08, "band_gap_eV": 0.0, "states_at_fermi_level_per_eV_per_atom": 0.4, "unenhanced_sommerfeld_coefficient_mJ_per_K2_per_mol_of_atoms": 0.93, "density_g_per_cm3": 5.55, "volume_Å3_per_atom": 12.66, "magnetic_order": "antiferromagnetic", "kind_of_order_is_decided_in_this_method": true, "net_moment_μB_per_formula_unit": 0.0, "dimensions_of_bonding": 3, "is_polar": true, "nearest_neighbours_Å": {"Cr–P": 2.28, "Ni–P": 2.31}, "neighbours": {"Cr1": "6 P at 2.31 to 2.43 Å and 4 Cr (1 at 2.69, 1 at 2.73 and 2 at 2.90 Å) [CrP₆ octahedron, angles 69 to 104°]", "Cr2 and Cr3": "6 P at 2.28 to 2.43 Å, 2 Cr at 2.69 to 2.90 Å and 2 Ni at 2.69 to 2.93 Å [CrP₆ octahedron, angles 70 to 104°]", "Ni": "6 P at 2.31 to 2.45 Å and 4 Cr (1 at 2.69, 1 at 2.75 and 2 at 2.93 Å) [NiP₆ octahedron, angles 70 to 105°]", "P1 and P2": "4 Cr at 2.31 to 2.43 Å, 2 Ni at 2.34 to 2.38 Å and 2 P at 2.72 to 2.75 Å", "P3": "1 Ni at 2.31 Å, 5 Cr (2 at 2.35, 1 at 2.37 and 2 at 2.43 Å) and 2 P at 2.72 Å", "P4": "5 Cr (1 at 2.28, 2 at 2.34 and 2 at 2.39 Å), 1 Ni at 2.45 Å and 2 P at 2.75 Å"}, "shortest_distances_of_other_pairs_Å": {"Ni–Ni": 3.18}, "lowest_mixture_of_other_formulas": [{"formula": "CrP", "space_group": "Pnma", "share_of_atoms": 0.625, "formation_energy_eV_per_atom": -0.571, "structure_is_from": "the Materials Project"}, {"formula": "CrNiP", "space_group": "Pnma", "share_of_atoms": 0.188, "formation_energy_eV_per_atom": -0.612, "structure_is_from": "the Materials Project"}, {"formula": "NiP2", "space_group": "Pnnm", "share_of_atoms": 0.188, "formation_energy_eV_per_atom": -0.436, "structure_is_by_analogy": true}], "energy_above_that_mixture_meV_per_atom": 54}, "structure": {"cell": {"a": 5.313, "b": 3.183, "c": 5.991, "beta": 90.4}, "sites": [["Cr", "1a", 0, 0, 0], ["Cr", "1a", 0.4956, 0, 0.9127], ["Cr", "1b", 0.0069, 0.5, 0.4043], ["Ni", "1b", 0.502, 0.5, 0.5016], ["P", "1a", 0.3104, 0, 0.2708], ["P", "1a", 0.8023, 0, 0.6329], ["P", "1b", 0.189, 0.5, 0.7671], ["P", "1b", 0.7014, 0.5, 0.1341]], "relaxed_in": "r²SCAN", "before_relaxation": {"source": "a calculated one from the Materials Project", "space_group": "Pm", "cell": {"a": 5.318, "b": 3.092, "c": 5.99, "beta": 90.15}, "sites": [["Cr", "1a", 0, 0, 0], ["Cr", "1a", 0.4991, 0, 0.9131], ["Cr", "1b", 0.013, 0.5, 0.3982], ["Ni", "1b", 0.5108, 0.5, 0.5057], ["P", "1a", 0.3094, 0, 0.2734], ["P", "1a", 0.8119, 0, 0.6335], ["P", "1b", 0.1919, 0.5, 0.7628], ["P", "1b", 0.703, 0.5, 0.1361]]}}, "notes_on_the_results": {"notes": ["Through its 6 P, Cr1 shares faces with 2 Cr, edges with 6 Cr, and corners with 4 Cr (Cr–P–Cr 121 to 125°) and 8 Ni. Through its 6 P, Cr2 shares faces with 2 Cr, edges with 2 Cr and 4 Ni, and corners with 12 Cr (Cr–P–Cr 121 to 137°). Through its 6 P, Cr3 shares faces with 2 Ni, edges with 6 Cr, and corners with 8 Cr (Cr–P–Cr 126 to 137°) and 4 Ni. Through its 6 P, Ni shares faces with 2 Cr, edges with 4 Cr and 2 Ni, and corners with 12 Cr.", "The formation energy is relative to antiferromagnetic bcc Cr, ferromagnetic fcc Ni and black P (measured enthalpies usually start from red P or else from white P, which lies higher).", "The NiP₂ in the mixture lies 20 meV per atom below a measured form, which is in space group C2/c (COD 1526196).", "In its magnetic order, a distortion strains the crystal by up to 0.4% and shifts atoms by up to 0.03 Å, which is averaged out in the structure that is given."]}, "run_times": {"relaxation_and_ground_state": ["r²SCAN single point, 3 runs (8 atoms, spin-polarised): from 95 s (288 k-points, light settings) to 2.2 min (90 k-points) on 4 vCPUs (AMD EPYC), summing to 5.6 min.", "r²SCAN relaxation, 8 runs (spin-polarised): from 22 s (8 atoms, 320 k-points, 9 steps) to 64 s (16 atoms, 200 k-points, 8 steps) on 16 vCPUs (AMD EPYC), summing to 5.9 min.", "r²SCAN single point, 17 runs (8 atoms, light settings): from 11 s (320 k-points) to 68 s (320 k-points, spin-polarised) on 4 vCPUs (AMD EPYC), summing to 7.6 min.", "r²SCAN single point, 31 runs (spin-polarised): from 15 s (16 atoms, 180 k-points, light settings) to 54 s (16 atoms, 512 k-points) on 16 vCPUs (AMD EPYC), summing to 15 min.", "r²SCAN single point with band energies (16 atoms, 512 k-points, bands at 553 k-points, spin-polarised): 95 s on 16 vCPUs (AMD EPYC).", "Together these used 6.8 vCPU-hours."]}}